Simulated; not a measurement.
{"formula": "CrTa2O6", "space_group": "P4_2/mnm", "property": "surface energy and band edges", "of": {"face": "(1 1 0)", "termination": "3 O, with Cr2Ta4O6 at 1.34 Å beneath it as cut"}, "method": {"name": "r²SCAN on a slab", "program": "dft", "known_error": "Magnets with a gap are untested, and on ten faces of other crystals ionisation energies were on average 0.8 eV too low in r²SCAN and 0.4 eV off in HSE06, and up to 1.7 and 1.1 too low."}, "notes": ["The slab was started in the crystal's magnetic order, and no other was tried at the face.", "The moments are sizes, for each element's outermost atoms, however deep those lie. Each is within a sphere whose radius is about 0.4 of its atom's shortest bond, so a change in that bond at the face changes the value by that alone.", "The slab's atoms weren't shaken in DFT, so any distortion that orders the orbitals at the face may have been missed. In our tests with a U on six faces whose ions have a choice of orbitals, shaking lowered two surface energies, by 12 and 23%.", "The slab is bare and stoichiometric. A learned potential (PET-OMat) chose its cut and starting positions, from which r²SCAN relaxed it, with its middle held. A reconstruction may have been missed.", "The values leave out spin–orbit coupling.", "The remaining notes are on the crystal's structure and ground state.", "r²SCAN can choose the wrong magnetic order, or give one to a crystal that really has none.", "r²SCAN puts the magnetic metals Cr, Fe and Co too low in energy beside many of their compounds, so this crystal's energy above the hull may be too high."], "caution": "Some of these results are doubtful; see the notes after them.", "structure": {"cell": {"a": 4.711, "c": 9.044}, "sites": [["Cr", "2a", 0, 0, 0], ["Ta", "4e", 0, 0, 0.3376], ["O", "4f", 0.2963, 0.2963, 0], ["O", "8j", 0.3003, 0.3003, 0.3331]], "relaxed_in": "r²SCAN", "starting_structure": "a calculated one from the Materials Project", "slab": {"atoms": 216, "thickness_A": 20.0, "surface_cell": {"a": 9.04, "b": 13.33, "gamma": 90.0}}}, "values": {"surface_energy_J_per_m2": 0.94, "ionisation_energy_eV": 4.54, "electron_affinity_eV": 4.28, "gap_at_face_eV": 0.26, "tensile_surface_stress_averaged_over_directions_N_per_m": 0.8, "outer_atoms_move_out_from_slab_middle_A": {"O": -0.03}, "moment_within_spheres_of_topmost_atoms_μB": {"Cr": {"least": 2.37, "greatest": 2.91}}, "their_moment_within_spheres_in_the_crystal_μB": {"Cr": 2.47}}, "ground_state": {"method": "r²SCAN", "program": "dft", "energy_above_hull_meV_per_atom": 16, "magnetic_order": "antiferromagnetic"}, "notes_on_the_results": {"notes": ["The surface energy isn't converged with thickness, or else the two slabs' spins or orbitals are in different states: a thinner slab gives 1.02 J/m².", "Relaxed in a learned potential, the crystal itself gains a little by distorting, which may have lowered this surface energy by up to 0.05 J/m².", "HSE06 wasn't run on this slab, and so gives no band edges, but it gives the crystal a gap of 0.98 eV.", "The cut breaks 6.6 Ta–O (2.00 Å) and 3.3 Cr–O (1.97 to 1.98 Å) bonds per nm², for the two new faces together.", "In r²SCAN+U (U = 1 eV on Cr) the crystal is a metal. Here it's relaxed and cut without the U, which our slabs keep only for closed shells, or for magnets with a clear gap. The slab's d or f electrons may still have settled in other orbitals than the crystal's, which isn't checked directly.", "The remaining notes are on the crystal's structure and ground state.", "Against the structure on which the magnetic orders were first compared, the lowest one's relaxation strains the crystal by up to 1.3%.", "Without a U, the gap in r²SCAN of a compound with moments on an open d shell can be several times too narrow."]}, "run_times": {"this_property": ["The learned potential PET-OMat, first guess at the structure, which DFT may not use (36 atoms): 14 s on 4 vCPUs (AMD EPYC).", "The learned potential PET-OMat, screening and relaxations of candidate slabs, 4 runs: from 71 s (at most 96 atoms, 1 face) to 9.9 min (at most 200 atoms, 8 faces) on 16 vCPUs (Intel Xeon), summing to 15 min.", "r²SCAN relaxation in a fixed cell, 7 runs (spin-polarised, cell with vacuum): from 2.9 min (72 atoms, 15 k-points, 11 steps) to 17 min (108 atoms, 32 k-points, 10 steps) on 16 vCPUs (AMD EPYC), summing to 56 min.", "r²SCAN single point, 10 runs (spin-polarised): from 33 s (36 atoms, 96 k-points) to 9.8 min (216 atoms, 12 k-points, cell with vacuum) on 16 vCPUs (AMD EPYC), summing to 33 min.", "r²SCAN single point (108 atoms, 72 k-points, spin-polarised, cell with vacuum): 8.2 min on 32 vCPUs (AMD EPYC).", "r²SCAN single point with band energies, 4 runs (spin-polarised): from 15 s (36 atoms, 45 k-points, bands at 1 k-point) to 19 min (216 atoms, 12 k-points, bands at 12 k-points, cell with vacuum) on 16 vCPUs (AMD EPYC), summing to 23 min.", "r²SCAN single point with band energies (108 atoms, 72 k-points, bands at 22 k-points, spin-polarised, cell with vacuum): 8.9 min on 32 vCPUs (AMD EPYC).", "HSE06 single point with band energies (36 atoms, 45 k-points, bands at 11 k-points, spin-polarised): 1.9 min on 32 vCPUs (AMD EPYC).", "PBEsol+U single point (36 atoms, 12 k-points, spin-polarised): 18 s on 4 vCPUs (AMD EPYC).", "HSE06 single point, 3 runs (spin-polarised): from 71 s (36 atoms, 45 k-points) to 15 min (72 atoms, 15 k-points, cell with vacuum) on 16 vCPUs (AMD EPYC), summing to 23 min.", "Together these used 50 vCPU-hours.", "These runs were for 3 cuts of its faces together."]}}